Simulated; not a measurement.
{"formula": "Zr2AuAl", "space_group": "P4/mmm", "property": "optical response and colour of a metal", "method": {"name": "r²SCAN", "program": "dft", "known_error": "In our tests on 21 metals, its reflectance near 633 nm missed the measured one by 4 percentage points in the median, but by 19 to 28 in copper, TiN and AuAl₂, and in an earlier test by 38 in VN."}, "notes": ["The spectrum is that of independent particles, without local fields or spin–orbit coupling. The free electrons' damping isn't calculated, but taken as 0.1 eV. The transitions between bands are smeared by 0.1 eV, and their lifetimes, which would smooth peaks and dips, are left out.", "A reflectance is a flat surface's at normal incidence, and the colour is that of its mirror reflection in daylight. They and ε are means over polarisations. The film is free-standing and has that mean ε, and the sunlight is AM1.5G. The sphere is far smaller than the wavelength, and a value for a range is a mean over photon energy.", "r²SCAN puts the filled d bands of Au too high, so any transitions from them begin too low, in a true metal by some tenths of an eV.", "The lowest plasmon is taken as the first energy at which ε₁ rises through zero with an ε₂ under 2, or under 5 if that zero is sharp. The strongest peak of energy loss can lie far higher. Over 8 eV ε₁ often grazes zero, so the plasmon can be many eV wide, and another zero could have counted. Its energy hasn't been tested against measurement."], "structure": {"cell": {"a": 3.071, "c": 8.182}, "sites": [["Zr", "2g", 0, 0, 0.2512], ["Au", "1c", 0.5, 0.5, 0], ["Al", "1d", 0.5, 0.5, 0.5]], "relaxed_in": "r²SCAN", "starting_structure": "a calculated one from the Alexandria database"}, "values": {"unscreened_plasma_energy_of_free_electrons_eV": 4.67, "least_unscreened_plasma_energy_over_polarisations_eV": 3.47, "polarisation_of_plasmon_and_onset": "across c", "lowest_plasmon_eV": 14.73, "interband_onset_eV": null, "reflectance_percent": {"450 nm": 48, "550 nm": 55, "633 nm": 56, "650 nm": 55}, "permittivity_at_633_nm": {"ε1": -1.5, "ε2": 21}, "interband_ε2": {"0.5 eV": 52, "0.75 eV": 35, "1 eV": 37, "1.25 eV": 35, "1.5 eV": 20, "2 eV": 20, "3 eV": 14, "5 eV": 8.8}, "plasmonic_quality_−ε1/ε2_at_633_nm": 0.07, "colour_CIELAB": {"L*": 78, "a*": 1, "b*": 6, "C*": 6}, "sunlight_absorbed_by_an_opaque_piece_percent": 41, "daylight_through_a_10_nm_film_percent": 26, "width_of_hyperbolic_range_eV": 0.0, "absorption_of_a_small_sphere_in_water_um2_per_um3": {"400 to 700 nm": 16, "700 to 1350 nm": 5.5}, "mean_interband_ε2_from_800_to_2500_nm": 35}, "ground_state": {"method": "r²SCAN", "program": "dft", "energy_above_hull_meV_per_atom": 54, "magnetic_order": "none"}, "notes_on_the_results": {"notes": ["The free electrons' plasma energy is 4.67 eV (5.2 across c and 3.5 along c). The plasmon is given for light polarised across c, where the crystal conducts best. That polarisation's ε₁ first rises through zero at 2.46 eV, but with an ε₂ of 16 that is too damped to count as a plasmon. The lowest zero that is sharp, or has little loss, is the plasmon at 14.73 eV.", "For light polarised across c, the ε₂ of the transitions between bands is already over 1 at 0.3 eV, the lowest energy that is looked at, so no onset is given. A clear window, in which it stays under 1 just above the plasmon, is looked for only where the plasmon lies under 5 eV.", "The absorption of a small sphere of it in water has no strong, clear peak between 0.5 and 5 eV, but rises to 48 μm² per μm³ by 5 eV. The sphere's plasmon needs ε₁ near −3.5 and a small ε₂.", "From 4.08 eV to 7.09 eV, ε₁ is negative for one polarisation and positive for another, and that is the widest of several such stretches. But to count as hyperbolic it has to be larger in size than ε₂ in both, and no such range is 0.05 eV wide. Within that stretch it comes nearest at 6.06 eV, where ε is −2.4 + 7.4i across c and 2.5 + 7.7i along c."]}, "run_times": {"this_property": ["r²SCAN single point with independent-particle optics (4 atoms, 768 k-points, 192-point k-mesh for the optics, 58 bands, k·p interpolation between the k-points): 34 s on 4 vCPUs (AMD EPYC)."]}}